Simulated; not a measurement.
{"series": "Ions by the loss of thf from B(thf)X3, in the gas", "what_changes": "the ligand X", "about": "These values are gathered from the members' own records, and the series may have further members that aren't given here. A pair of members is compared in the methods that have both. The methods disagree on it if two put it in opposite orders, each by more than any stated margin, and it's otherwise too close to tell if one is within that margin. Signs are counted likewise. A percentage is null where the mean size is within the margin. Agreement between methods doesn't show that they're right.", "quantities": [{"quantity": "the threshold at 0 K of dissociative ionisation, in eV", "methods_and_checks": ["A threshold is the least energy that an electron has to bring for the parts at rest, with no barrier or resonance calculated, and a negative one means that the step gives out energy. Single points in PySCF, in a triple-zeta basis with diffuse functions (quadruple zeta for CCSD(T)), on ωB97X-D3(BJ) structures, with a shared spin–orbit shift and, unless the value is vertical, zero-point energy. A member may never have been made. Each ion has the lowest form that any start reached. Other isomers weren't searched for, and may lie lower. The check that follows covers only the members that are marked as within it. On 16 measured thresholds of dissociative ionisation (of halomethanes, three hydrides and three carbonyls), ωB97M-V is off by a mean of 0.25 eV (2.1%), which passes the limit of 3% that was set beforehand, as do its trends."], "members": [{"member": "e⁻ + BH3(thf) → BH3⁺ + THF + 2 e⁻ (X = H)", "ωB97M-V": 12.73, "PBE0-D3(BJ)": 12.65, "r²SCAN-D4": 12.61, "B2GP-PLYP-D3(BJ)": 12.67, "CCSD(T)": 12.85}, {"member": "e⁻ + BMe3(thf) → BMe3⁺ + THF + 2 e⁻ (X = Me)", "ωB97M-V": 10.09, "PBE0-D3(BJ)": 9.85, "r²SCAN-D4": 9.73, "B2GP-PLYP-D3(BJ)": 10.08, "CCSD(T)": 10.31}, {"member": "e⁻ + BF3(thf) → BF3⁺ + THF + 2 e⁻ (X = F)", "note": "ωB97M-V is 0.41 eV from CCSD(T) for this value, so the main value is unsure.", "ωB97M-V": 15.95, "PBE0-D3(BJ)": 15.73, "r²SCAN-D4": 15.54, "B2GP-PLYP-D3(BJ)": 16.16, "CCSD(T)": 16.36}, {"member": "e⁻ + BCl3(thf) → BCl3⁺ + THF + 2 e⁻ (X = Cl)", "ωB97M-V": 12.19, "PBE0-D3(BJ)": 11.94, "r²SCAN-D4": 11.82, "B2GP-PLYP-D3(BJ)": 12.16, "CCSD(T)": 12.34}, {"member": "e⁻ + BBr3(thf) → BBr3⁺ + THF + 2 e⁻ (X = Br)", "ωB97M-V": 11.25, "PBE0-D3(BJ)": 10.99, "r²SCAN-D4": 10.89, "B2GP-PLYP-D3(BJ)": 11.18, "CCSD(T)": 11.35}], "agreement": {"margin": 0.05, "all methods": {"on_each_member's_sign": {"agree": 5, "disagree": 0}, "on_each_pair's_order": {"agree": 10, "disagree": 0}}, "PBE0-D3(BJ) against ωB97M-V": {"on_each_member's_sign": {"agree": 5, "disagree": 0}, "on_each_pair's_order": {"agree": 10, "disagree": 0}, "mean_difference": -0.21, "mean_absolute_difference_as_percent_of_the_mean_size": 1.7, "mean_absolute_difference_in_changes_between_members_as_percent_of_their_mean_size": 3.0}, "r²SCAN-D4 against ωB97M-V": {"on_each_member's_sign": {"agree": 5, "disagree": 0}, "on_each_pair's_order": {"agree": 10, "disagree": 0}, "mean_difference": -0.324, "mean_absolute_difference_as_percent_of_the_mean_size": 2.6, "mean_absolute_difference_in_changes_between_members_as_percent_of_their_mean_size": 4.5}, "B2GP-PLYP-D3(BJ) against ωB97M-V": {"on_each_member's_sign": {"agree": 5, "disagree": 0}, "on_each_pair's_order": {"agree": 10, "disagree": 0}, "mean_difference": 0.008, "mean_absolute_difference_as_percent_of_the_mean_size": 0.6, "mean_absolute_difference_in_changes_between_members_as_percent_of_their_mean_size": 4.6}, "CCSD(T) against ωB97M-V": {"on_each_member's_sign": {"agree": 5, "disagree": 0}, "on_each_pair's_order": {"agree": 10, "disagree": 0}, "mean_difference": 0.2, "mean_absolute_difference_as_percent_of_the_mean_size": 1.6, "mean_absolute_difference_in_changes_between_members_as_percent_of_their_mean_size": 5.5}}}, {"quantity": "the threshold at 0 K of dissociative attachment, with the electron on what remains, in eV", "methods_and_checks": ["A threshold is the least energy that an electron has to bring for the parts at rest, with no barrier or resonance calculated, and a negative one means that the step gives out energy. Single points in PySCF, in a triple-zeta basis with diffuse functions (quadruple zeta for CCSD(T)), on ωB97X-D3(BJ) structures, with a shared spin–orbit shift and, unless the value is vertical, zero-point energy. A member may never have been made. Each ion has the lowest form that any start reached. Other isomers weren't searched for, and may lie lower. Thresholds of attachment aren't checked against measurements."], "members": [{"member": "e⁻ + BF3(thf) → BF3⁻ + THF (X = F)", "ωB97M-V": 1.32, "PBE0-D3(BJ)": 1.11, "r²SCAN-D4": 1.12, "B2GP-PLYP-D3(BJ)": 1.3, "CCSD(T)": 1.38}, {"member": "e⁻ + BCl3(thf) → BCl3⁻ + THF (X = Cl)", "ωB97M-V": 0.37, "PBE0-D3(BJ)": 0.12, "r²SCAN-D4": 0.03, "B2GP-PLYP-D3(BJ)": 0.3, "CCSD(T)": 0.3}, {"member": "e⁻ + BBr3(thf) → BBr3⁻ + THF (X = Br)", "ωB97M-V": 0.09, "PBE0-D3(BJ)": -0.17, "r²SCAN-D4": -0.28, "B2GP-PLYP-D3(BJ)": 0.01, "CCSD(T)": -0.02}], "agreement": {"margin": 0.05, "all methods": {"on_each_member's_sign": {"agree": 1, "disagree": 1, "too_close_to_tell": 1}, "on_each_pair's_order": {"agree": 3, "disagree": 0}}, "PBE0-D3(BJ) against ωB97M-V": {"on_each_member's_sign": {"agree": 2, "disagree": 1}, "on_each_pair's_order": {"agree": 3, "disagree": 0}, "mean_difference": -0.24, "mean_absolute_difference_as_percent_of_the_mean_size": 40.4, "mean_absolute_difference_in_changes_between_members_as_percent_of_their_mean_size": 4.1}, "r²SCAN-D4 against ωB97M-V": {"on_each_member's_sign": {"agree": 1, "disagree": 1, "too_close_to_tell": 1}, "on_each_pair's_order": {"agree": 3, "disagree": 0}, "mean_difference": -0.303, "mean_absolute_difference_as_percent_of_the_mean_size": 51.1, "mean_absolute_difference_in_changes_between_members_as_percent_of_their_mean_size": 13.8}, "B2GP-PLYP-D3(BJ) against ωB97M-V": {"on_each_member's_sign": {"agree": 2, "disagree": 0, "too_close_to_tell": 1}, "on_each_pair's_order": {"agree": 3, "disagree": 0}, "mean_difference": -0.0567, "mean_absolute_difference_as_percent_of_the_mean_size": 9.6, "mean_absolute_difference_in_changes_between_members_as_percent_of_their_mean_size": 4.9}, "CCSD(T) against ωB97M-V": {"on_each_member's_sign": {"agree": 2, "disagree": 0, "too_close_to_tell": 1}, "on_each_pair's_order": {"agree": 3, "disagree": 0}, "mean_difference": -0.04, "mean_absolute_difference_as_percent_of_the_mean_size": 13.5, "mean_absolute_difference_in_changes_between_members_as_percent_of_their_mean_size": 13.8}}}]}